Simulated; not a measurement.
{"formula": "K2YbCuCl6", "space_group": "Fm-3m", "property": "band gap", "method": {"name": "HSE06, without phonons or spin–orbit coupling", "program": "dft", "known_error": "We have no test on such magnets, and in our tests on 44 magnetic insulators of 3d metals HSE06 missed the measured gap by 0.7 eV on average."}, "notes": ["HSE06 with spin–orbit coupling isn't set up here for magnets.", "Spin–orbit coupling, which is left out, splits a partly filled f shell, and may change this gap markedly.", "The remaining notes are on the crystal's structure and ground state.", "r²SCAN+rVV10 can give a metal moments that are too large, or that the real one lacks, and can choose the wrong order."], "caution": "The crystal's structure or ground state is in some doubt; see the notes after the results.", "structure": {"cell": {"a": 10.095}, "sites": [["K", "8c", 0.25, 0.25, 0.25], ["Yb", "4a", 0, 0, 0], ["Cu", "4b", 0.5, 0.5, 0.5], ["Cl", "24e", 0.2571, 0, 0]], "relaxed_in": "r²SCAN+rVV10", "starting_structure": "a guess, made by putting other elements into another crystal's structure, and relaxing or resizing it with learned potentials"}, "values": {"band_gap_eV": 1.3, "gap_type": "direct", "valence_top_at": "L", "conduction_bottom_at": "L", "least_direct_gap_eV": 1.3, "band_gap_with_spin_orbit_eV": null, "sizes_of_the_largest_moments_within_atomic_spheres_μB": {"Yb": 0.97}}, "ground_state": {"method": "r²SCAN+rVV10", "program": "dft", "energy_above_hull_meV_per_atom": 31, "band_gap_eV": 0.0, "band_gap_with_spin_orbit_eV": 0.0, "magnetic_order": "ferromagnetic", "kind_of_order_is_decided_in_this_method": false}, "notes_on_the_results": {"notes": ["Both edges belong to the minority spin.", "The structure was relaxed as a metal's, since r²SCAN+rVV10 leaves it no gap.", "The remaining notes are on the crystal's structure and ground state.", "r²SCAN binds trivalent Yb too weakly, by about 0.6 eV for each Yb atom beyond its usual error, and divalent YbCl₂ by 0.4, in our tests against measurement. It also puts Yb's filled 4f levels too high, which narrows the gap of a compound of divalent Yb or closes it. r²SCAN binds monovalent Cu in halides too weakly against divalent Cu and the metal, by 0.3 to 0.5 eV for each Cu atom in our tests against measurement. So it makes the real CuCl, CuBr and CuI unstable, and halides with less Cu too stable.", "The magnetic order is undecided, since the lowest states are too close to rank with confidence.", "A distortion to a lower symmetry strains the crystal by up to 0.5% and shifts atoms by up to 0.03 Å, which is averaged out in the structure that is given.", "With an open 4f shell on Yb, the crystal may really have a gap: in our tests r²SCAN left none in NaYbS₂, to which HSE06 gave 2.2 eV."]}, "run_times": {"this_property": ["HSE06 single point with band energies, 2 runs (10 atoms, 4×4×4 k-mesh, spin-polarised): 4.0 min (bands at 3 k-points) and 4.3 min (bands at 6 k-points) on 16 vCPUs (Intel Xeon)."]}}